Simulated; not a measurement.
{"formula": "SrCuScS3", "space_group": "C2/m", "property": "effective masses", "method": {"name": "r²SCAN without spin–orbit coupling or phonons, as the bare bands' conductivity masses, averaged over each edge's carriers at 300 K", "program": "The DFT code and BoltzTraP2 26.3.1"}, "notes": ["A carrier's mass is the harmonic mean over directions.", "The distance to the next band is the least at one k-point, among the states within 0.1 eV of the edge.", "Coordinates of k are in the reciprocal axes of the conventional cell.", "The remaining notes are on the crystal's structure and ground state.", "r²SCAN puts Cu's and Ag's filled d levels too high, so such a compound's gap is typically 0.6 to 1.1 eV too narrow, and can close."], "caution": "Some of these results are doubtful; see the notes after them.", "structure": {"cell": {"a": 16.734, "b": 3.816, "c": 7.843, "beta": 102.3}, "sites": [["Sr", "4i", 0.1329, 0, 0.5725], ["Cu", "4i", 0.4662, 0, 0.7929], ["Sc", "4i", 0.1637, 0, 0.0808], ["S", "2a", 0, 0, 0], ["S", "2d", 0, 0.5, 0.5], ["S", "4i", 0.3236, 0, 0.1337], ["S", "4i", 0.3258, 0, 0.6938]], "relaxed_in": "r²SCAN", "starting_structure": "a calculated one from the Open Quantum Materials Database"}, "values": {"electron_mass_mₑ": 0.54, "electron_masses_by_direction_mₑ": {"along b": 0.41, "at 2° from c": 0.44, "at 2° from the normal to the bc plane": 1.2}, "electron_density_of_states_mass_mₑ": 0.58, "effective_density_of_conduction_states_at_300_K_per_cm3": 1.1e+19, "conduction_bottom_at": "zone-boundary point k = (1, 0, 0)", "distance_to_the_next_conduction_band_eV": 0.54, "hole_mass_mₑ": 0.84, "hole_masses_by_direction_mₑ": {"along b": 0.39, "at 3° from c": 1.2, "at 3° from the normal to the bc plane": 9.0}, "hole_density_of_states_mass_mₑ": 1.3, "effective_density_of_valence_states_at_300_K_per_cm3": 3.6e+19, "valence_top_at": "Γ", "distance_to_the_next_valence_band_eV": 0.26}, "ground_state": {"method": "r²SCAN", "program": "dft", "energy_above_hull_meV_per_atom": 90, "magnetic_order": "none"}, "notes_on_the_results": {"notes": ["The gap of these bands, 0.57 eV, is well under HSE06's with spin–orbit coupling, 1.37, so their edges may be other states than the real ones, or have other shapes.", "The remaining notes are on the crystal's structure and ground state.", "The crystal lies 90 meV per atom above another structure of this formula, one from Alexandria in space group Cmcm."], "on_the_method": {"known_error": "These bands' gap is far from HSE06's, which our tests don't cover, and a light band's mass can then be off by a factor of two or more."}}, "run_times": {"this_property": ["r²SCAN single point with band energies, 5 runs (12 atoms, 96 k-points): from 9 s (bands at 159 k-points) to 38 s (bands at 320 k-points) on 16 vCPUs, summing to 96 s.", "BoltzTraP2, band interpolation and Boltzmann transport (12 atoms, 4 bands, 452 irreducible k-points): 6 s on 4 vCPUs (AMD EPYC).", "Together these used 26 vCPU-minutes."]}}